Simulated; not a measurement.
{"formula": "K2HfH6", "space_group": "P-62m", "property": "point defect", "of": {"defect": "interstitial K"}, "method": {"name": "DD-RSH-CAM supercell at one k-point, with the atoms held where r²SCAN left them after a search in PBEsol, and corrected for its size", "program": "VASP 6.6.1, with our DFT code for the band gap and the permittivities, and pydefect 0.10.1 for the correction"}, "notes": ["Charges from +1 to −1 were calculated, in a supercell of 81 atoms whose images lie 9.8 Å apart. There, at one mean-value k-point, away from Γ, VASP relaxed seven defect structures with PBEsol, and then, with r²SCAN, the best at each charge that the defect held. A relaxation stops, often at its first step in the second functional, once it is predicted to gain under 4 meV more in the first or 8 meV in the second, and that gain is counted. One that runs out of steps may have up to 50 meV left. The size correction (after Kumagai and Oba) uses a static permittivity of 5.9 to 8.9 by axis.", "Only its likeliest places were calculated, so a lower one may have been missed.", "The remaining notes are on the crystal's structure and ground state.", "The gap in r²SCAN is typically 20 to 30% too narrow, by our tests."], "caution": "Some of these results are doubtful; see the notes after them.", "values": {"stable_charges": null, "transition_levels": null}, "structure": {"cell": {"a": 6.318, "c": 3.257}, "sites": [["K", "2c", "1/3", "2/3", 0], ["Hf", "1b", 0, 0, 0.5], ["H", "3f", 0.1972, 0, 0], ["H", "3g", 0.6916, 0, 0.5]], "relaxed_in": "r²SCAN", "starting_structure": "a guess, made by putting other elements into another crystal's structure, and relaxing or resizing it with learned potentials"}, "ground_state": {"method": "r²SCAN", "program": "our DFT code", "energy_above_hull_meV_per_atom": 0, "magnetic_order": "none"}, "notes_on_the_results": {"notes": ["VASP then ran DD-RSH-CAM on three of the defect's structures and on the perfect cell, with the atoms held. Those are the states that were stable in r²SCAN or might become so, and the hybrid hasn't tested any other charge. The valence-band top is the perfect cell's highest level, moved by r²SCAN's step from its k-point to the true top, and the gap of 6.1 eV is DD-RSH-CAM's by our DFT code. These values leave out spin–orbit coupling, which narrows the ground state's gap by 0.10 eV. DD-RSH-CAM's share of exact exchange falls from 100% at short range to 28% at long range, which is the inverse of the crystal's electronic permittivity, and is half way between at 0.4 Å. Where a band edge is made of d levels whose shell isn't full, DD-RSH-CAM's gap can be far too wide: by 1 to 3 eV in the monoxides from MnO to NiO (Liu et al., 2020, J. Phys.: Condens. Matter 32, 015502). In our tests it is 0.7 eV too wide in TiO₂, whose shell is empty, and in LiCoO₂, whose cobalt has no moment, it is 6.5 eV where HSE06 gives 4.2.", "Its levels in DD-RSH-CAM aren't settled, since at a charge of −1 a carrier has a wide orbital, which in so small a cell gains up to 0.5 eV too much by exchange with itself.", "Counting from the valence-band top, the study from r²SCAN's energies, in HSE06's gap of 4.9 eV, has (+1/0) at 3.91 eV. That puts (+1/0) 0.98 eV below HSE06's conduction-band bottom.", "These further numbers aren't settled. By DD-RSH-CAM's own states, at +1, 0 and −1, (+1/0) lies 1.45 eV below the conduction-band bottom, and (0/−1) lies 0.21 eV below the conduction-band bottom. The energy of so spread an electron depends on the cell. At its one k-point, the perfect crystal's lowest empty level lies 0.02 eV above the conduction-band bottom, and the electron gains up to 0.50 eV by exchange with itself."], "on_the_method": {"known_error": "This sort of defect wasn't checked systematically, but donors' levels deeper than 0.1 eV were 0.4 eV from measured ones on average, and anion vacancies' 0.2 eV."}}, "run_times": {"this_property": ["Our DFT code, r²SCAN DFPT permittivity and Born charges with their ground state (9 atoms, 112 k-points, further k-points of its own for the field's response): 22 s on 4 vCPUs (Intel Xeon).", "Our DFT code, RPA@r²SCAN dielectric matrix at one q-point with its ground state (9 atoms, 12 k-points, 1,010 empty bands, 150 eV screening cutoff): 19 s on 16 vCPUs (Intel Xeon).", "Our DFT code, DD-RSH-CAM single point (9 atoms, 54 k-points): 23 s on 16 vCPUs (Intel Xeon).", "Our DFT code, DD-RSH-CAM's screened stand-in single point with band energies (9 atoms, 54 k-points, bands at 4 k-points): 19 s on 16 vCPUs (Intel Xeon).", "Our DFT code, r²SCAN single point (9 atoms, 112 k-points): 7 s on 4 vCPUs (Intel Xeon).", "Our DFT code, HSE06 single point with band energies (9 atoms, 54 k-points, bands at 4 k-points): 17 s on 16 vCPUs (Intel Xeon).", "Our DFT code, r²SCAN single point with band energies (9 atoms, 225 k-points, bands at 4 k-points): 13 s on 4 vCPUs (Intel Xeon).", "Our DFT code, r²SCAN DFPT Γ-point phonons, permittivity and Born charges with their ground state (9 atoms, 112 k-points, further k-points of its own for the field's response): 12 s on 16 vCPUs (Intel Xeon).", "pydefect, finite-size charge corrections, 9 runs: 2 to 3 s each on 4 vCPUs, summing to 19 s.", "Its runs, timed or not, include those on the perfect crystal, and the semilocal search for the defect's structures."]}}